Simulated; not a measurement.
{"formula": "CsRbTl2Te2", "space_group": "P-3m1", "property": "refractive index and optical absorption", "method": {"name": "r²SCAN+rVV10 by independent particles, moved to HSE06's gap, without excitons, local fields, phonons or spin–orbit coupling", "program": "dft", "known_error": "In our tests on 54 crystals with direct gaps over 1.2 eV, it missed the refractive index measured below the gap by 3% on average, while Abbe numbers were about a quarter too high, and absorption near the edge was often only half the measured."}, "notes": ["The onsets share the error of HSE06's gap. In our tests on 56 compounds of Tl, Pb or Bi, HSE06 without spin–orbit coupling missed the measured gap by 0.5 eV on average, and was usually too wide.", "Coordinates of k are in the reciprocal axes of the conventional cell.", "The remaining notes are on the crystal's structure and ground state.", "The gap in r²SCAN+rVV10 is typically 20 to 30% too narrow, by our tests.", "With spin–orbit coupling a gap in r²SCAN+rVV10 is usually too narrow, so it needn't be nearer the real one than the gap without."], "caution": "Some of these results are doubtful; see the notes after them.", "structure": {"cell": {"a": 5.851, "c": 7.861}, "sites": [["Cs", "1a", 0, 0, 0], ["Rb", "1b", 0, 0, 0.5], ["Tl", "2d", "1/3", "2/3", 0.2967], ["Te", "2d", "1/3", "2/3", 0.7202]], "relaxed_in": "r²SCAN+rVV10", "starting_structure": "a calculated one from the Alexandria database"}, "values": {"refractive_index_at_long_wavelengths": 2.77, "electronic_permittivity": 7.7, "refractive_index_at_589_nm": 3.38, "refractive_index_at_589_nm_by_polarisation": {"across c": 3.43, "along c": 3.27}, "birefringence_at_long_wavelengths": 0.132, "birefringence_at_589_nm": 0.159, "abbe_number": null, "onset_of_direct_absorption_at_1_per_μm_eV": 2.26, "onset_above_band_gap_eV": 0.48, "onset_of_direct_absorption_at_10_per_μm_eV": 2.54, "direct_absorption_at_589_nm_per_μm": 0, "efficiency_of_an_ideal_solar_cell_0.5_μm_thick_by_direct_absorption_percent": 12.7}, "ground_state": {"method": "r²SCAN+rVV10", "program": "dft", "energy_above_hull_meV_per_atom": 25, "magnetic_order": "none"}, "notes_on_the_results": {"notes": ["Every transition is moved up by 0.28 eV, which makes the least direct gap 2.26 eV, as in HSE06. The band gap in HSE06 is 1.78 eV, and without phonons nothing is absorbed between the two.", "The transition across r²SCAN+rVV10's least direct gap, at a point near k = (0.32, 0.31, 0.5), is allowed: its Kane energy 2|p|²/m is 1.67 eV, as a mean over polarisations (1.1 across c and 2.8 along c). That is summed over the 2 transitions within about 0.03 eV of the lowest. Another strong transition lies only 0.06 eV higher, and isn't counted.", "The polarisations' onsets lie close together: their spread, from where one reaches 1 per μm to where all do, is 0.02 eV.", "Up to 9 eV, the mean ε₂, smoothed by 0.1 eV, has peaks of 12 at 2.8 eV, 17 at 3.6 eV and 3.9 at 6.3 eV.", "The mean index rises by 1.1152 from 656 to 486 nm, for an Abbe number of 2.1, which doesn't count, since the crystal absorbs at or near those wavelengths.", "Sunlight (AM1.5G) offers 20.3 mA/cm² above the band gap of 1.78 eV, of which a film 500 nm thick on a mirror, with no reflection at its front, absorbs 9.4 by direct transitions. With only the radiative loss of a perfect absorber with that gap, a film's efficiency would be 12.7%. With so indirect a gap a real film also absorbs with a phonon's help, as silicon does, and could be far more efficient.", "Spin–orbit coupling, which is left out, narrows the least direct gap by 0.64 eV, and may move the onsets by as much. The absorption at 589 nm could then be much stronger. A solar cell's efficiency could be far from this one."]}, "run_times": {"this_property": ["HSE06 single point with band energies (6 atoms, 48 k-points, bands at 9 k-points): 16 s on 16 vCPUs (AMD EPYC).", "r²SCAN+rVV10 single point with independent-particle optics (6 atoms, 100 k-points, 78 bands, k·p interpolation between the k-points): 27 s on 4 vCPUs (Intel Xeon).", "r²SCAN+rVV10 single point with independent-particle optics (6 atoms, 100 k-points, 1 k-point for the optics, 14 empty bands): 19 s on 4 vCPUs (Intel Xeon).", "Together these used 7.3 vCPU-minutes."]}}